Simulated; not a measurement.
{"film": "amorphous InGaZnO₄", "defect": "two H in an oxygen vacancy", "method": "Plane-wave PAW DFT in VASP 6.6.1, with the potentials In_d, Ga_d_GW, Zn, O and H, at 450 eV, in a periodic amorphous cell of about 72 metal atoms, made self-consistent at the one k-point (¼, ¼, ¼). Each run begins with a rough one in PBEsol, which in a charged cell gives a BRMIX warning, as it starts from neutral atoms. Every run is a single point at a structure that r²SCAN relaxed in our DFT code, in a cell that a learned potential had quenched. A defect's structure is a minimum from a search about one site. It needn't be the lowest there, nor its charge the stable one. The cell has one defect for about 100 O, and a uniform background cancels any charge. Its O are matched to the perfect film's by the least movement, which also names any vacant site, and a distance from the defect is from the nearest of that site and its H. r²SCAN and LAK are meta-GGAs, and HSE06 is a screened hybrid. A shift is a core electron's binding energy, as XPS sees it, less its element's mean in the perfect cell. An initial-state shift has no hole, and is that of the depth of r²SCAN's 1s level, for the metals too. A shift with the hole comes from the cost in total energy of taking an electron from one atom's O 1s, In 3d, Ga 2p or Zn 2p shell and out of the cell, while the valence electrons relax, without spin, and the atoms and the other core electrons are held. That cost less the 1s level's depth is set against its mean over eight O, or two atoms of that metal, drawn at random from the perfect cell, and the difference is added to the initial-state shift. A defect's cell is aligned with the perfect one on the levels of the half of the atoms that lie furthest from the defect. The atoms described are any hydroxyl's O, the nearest metal to any H on metal and, where electrons are trapped, the nearby metal or pair of metals whose spheres gain most s electrons in r²SCAN. Beside an H, those must also match the metals that hold the electrons in our DFT code. If that leaves no O or no metal, the most changed one is added, which is that within 4 Å whose 1s level the defect moves most, up or down. In, Ga and Zn count as bonded to O within 2.65, 2.35 and 2.5 Å, and to H within 2.45, 2.2 and 2.25, and H to O within 1.3.", "film's_making": "The film is modelled by 8 cubic, periodic and stoichiometric cells of 168 atoms, with no surface and no hydrogen of their own. A learned potential cooled each from a melt, at 10 K/ps from 1,900 to 700 K, at no pressure. r²SCAN relaxed the cells to zero pressure, though a cube keeps a shear stress of about 1 GPa, and aged them: it put a vacancy (neutral, and +2) or a proton at each O, or a hydride beside each metal atom, relaxed, undid that and relaxed again, and kept any form that was over 0.04 eV lower with no O–O or metal–metal bond. A wider search can still find lower ones. A sputtered or ALD film isn't made so, and its structure may differ.", "known_errors": "An initial-state shift can have the wrong sign beside a defect: in our first 450 or so defects, r²SCAN's hole added 0.4 to 1.0 eV at a hydroxyl, and took 0.3 to 1.0 eV from a metal with trapped electrons, 0.2 ± 0.1 from a hydride's metal and 0.1 ± 0.2 from an O beside a vacancy. Beside a charged defect that was alone, with no free carriers, the shifts would be roughly 0.2 eV higher for each positive charge and lower for each negative one, which can be 100% of them, and that isn't added. The few drawn atoms leave the zero of the shifts with a hole unsure by about 0.04 eV, or 8% of a shift of 0.5 eV. In five defects' cells, a cutoff of 600 eV or four k-points moved r²SCAN's shifts by at most 0.01 eV, or 2% of their mean size. Between gases, such shifts were within about 5% of those of PySCF with all electrons, though each metal had only two or three gases. No larger cell was tried, and no second code has repeated a film.", "lab_check": "Against hydroxyls' measured O 1s shifts in eight crystalline hydroxides and oxyhydroxides, r²SCAN's were 14% (0.16 eV) off on average, mostly too small, which passes our bar of 25%. LAK's and HSE06's were 12% off. In amorphous InGaZnO₄, ZnGa₂O₄ and ZnAl₂O₄, seven separations of O 1s from a metal's line, less the same in that metal's own oxide, were 92% (0.23 eV) off in r²SCAN, which misses that bar, though the sources themselves scatter by 0.1 to 0.3 eV. The shifts of metal–metal bonds in GaSe and InSe had the right sign and were 33% too small, but are too few for a test. No shift at a vacancy or a hydride was checked.", "series": "XPS shifts: pairs of H in oxygen vacancies in amorphous InGaZnO₄", "cell": {"name": "cell 4, site 130", "atoms_with_no_defect": "In24 Ga24 Zn24 O96", "side_Å": 12.96, "film's_density_g/cm³": 5.84}, "charge": "+2", "hydrogen_is": "one H on metal and a hydroxyl", "metals_about_the_vacant_site_in_the_perfect_film": "Ga2Zn", "atoms_within_4_Å_of_the_defect_or_described_below,_by_their_numbers_in_this_cell,_xyz_in_Å": "the vacant site: -0.27 0.03 0.79; H 167: 0.00 0.00 0.00; H 168: 1.29 -2.14 -2.08; O 151: 0.51 -2.71 -2.04; Zn 70: 1.64 0.51 0.13; Ga 29: -1.41 -0.99 -0.43; O 143: 2.38 -1.39 -0.54; O 154: -2.42 -0.15 0.88; O 160: 1.65 -1.14 -4.07; In 19: 1.12 -3.05 0.15; Ga 25: -1.94 0.41 2.59; In 15: -0.52 -1.89 -3.78; In 3: 3.07 -0.27 -2.47; O 107: 1.48 1.07 -1.91; In 22: 1.19 -4.69 -2.78; O 118: 2.01 -0.15 2.12; O 159: -0.85 -2.53 0.45; O 120: -1.40 -0.51 -2.25; O 96: -0.53 1.56 3.06; Zn 59: -0.25 0.97 -2.62; O 93: 1.86 -4.75 -0.78; O 83: -1.64 2.71 0.61; Ga 47: 1.08 0.66 3.51; Ga 40: 2.96 -2.46 -4.69; O 149: 2.84 -4.14 -3.93; O 140: -0.25 -4.03 -4.28; O 133: -2.09 -1.29 3.36; Zn 57: -1.91 -2.77 2.03; O 152: 4.25 -1.38 -3.83; O 165: 2.83 2.05 0.57; Ga 42: 4.23 -1.75 -0.12; O 73: 4.51 -3.37 -0.94; In 21: -3.51 1.74 0.52; Zn 66: -0.96 3.42 2.20; O 114: -3.31 -1.86 -0.98; Ga 38: 2.74 -1.80 2.62; O 91: -3.40 1.52 2.74", "atoms": [{"line": "O 1s of atom 151", "is": "a hydroxyl's O", "neighbours_(and_how_many_O_each_metal_has)": "In at 2.19 Å (6 O), In at 2.21 Å (5 O), In at 2.30 Å (5 O); H at 0.971 Å", "from_the_defect_Å": 0.97, "in_the_perfect_film": "In at 2.06 Å (6 O), In at 2.07 Å (5 O), In at 2.13 Å (5 O)", "moved_from_there_Å": 0.09, "initial-state_shift_in_r²SCAN_eV": 1.03, "of_which_the_change_from_the_perfect_film_eV": 1.91, "shift_with_the_hole_eV": {"r²SCAN": 1.62, "LAK": 1.76, "HSE06": 1.64}}, {"line": "Zn 2p of atom 70", "is": "the nearest metal to an H on metal", "neighbours": "O at 2.00, 2.12, 2.14 and 2.15 Å; H at 1.72 Å; nearest metal In at 3.07 Å", "from_the_defect_Å": 1.72, "in_the_perfect_film": "O at 1.95, 2.02, 2.13, 2.16 and 2.18 Å; nearest metal In at 3.16 Å", "moved_from_there_Å": 0.2, "initial-state_shift_in_r²SCAN_eV": 0.3, "of_which_the_change_from_the_perfect_film_eV": 0.72, "shift_with_the_hole_eV": {"r²SCAN": 0.15, "LAK": 0.16, "HSE06": 0.16}}], "other_atoms_within_4_Å": {"columns": "the atom (and its neighbours), its distance from the defect in Å, its initial-state shift in r²SCAN, and the change in that from the perfect film, in eV", "rows": ["Ga 29 (4 O and 1 H, was 4 O) 1.77 0.37 0.48", "O 143 (In2GaZn) 2.03 0.32 0.30", "O 154 (InGa2, was InGa3) 2.16 0.22 0.47", "O 160 (In3Ga) 2.25 0.28 0.21", "In 19 (5 O) 2.41 0.33 0.56", "Ga 25 (4 O, was 5 O) 2.49 0.54 0.38", "In 15 (6 O) 2.50 0.28 0.41", "In 3 (6 O) 2.61 0.30 0.08", "O 107 (InZn3) 2.64 0.42 0.09", "In 22 (5 O) 2.64 0.32 0.52", "O 118 (InGa2Zn) 2.65 0.54 0.21", "O 159 (InGaZn) 2.65 0.27 0.41", "O 120 (In2GaZn) 2.70 0.52 0.15", "O 96 (Ga2Zn2) 2.75 1.08 0.48", "Zn 59 (3 O) 2.81 0.94 0.14", "O 93 (In3) 2.97 -0.10 0.43", "O 83 (InGaZn) 3.02 -0.24 0.06", "Ga 47 (4 O) 3.10 0.08 0.09", "Ga 40 (5 O) 3.12 0.08 0.06", "O 149 (In2Ga) 3.13 0.13 0.15", "O 140 (In2GaZn) 3.28 0.52 0.40", "O 133 (Ga2Zn2) 3.42 0.99 0.29", "Zn 57 (4 O) 3.48 0.20 0.19", "O 152 (In2GaZn) 3.52 -0.16 0.17", "O 165 (InGaZn) 3.54 -0.01 0.17", "Ga 42 (4 O) 3.55 -0.06 0.11", "O 73 (In2Ga) 3.63 -0.21 0.05", "In 21 (6 O) 3.68 -0.16 0.02", "Zn 66 (4 O) 3.74 0.28 0.10", "O 114 (InGa3, was InGa2) 3.92 0.43 0.54", "Ga 38 (4 O) 3.96 0.02 0.11", "O 91 (In2Ga) 3.98 -0.06 0.42"]}, "initial-state_shifts_in_r²SCAN_of_the_cell's_94_O_other_than_a_hydroxyl's": {"mean_change_from_the_perfect_film_of_the_18_within_4_Å_eV": 0.28, "greatest_eV": {"here": 1.12, "at_the_same_sites_in_the_perfect_film": 1.13}, "number_over_+0.8_eV": {"here": 3, "at_the_same_sites_in_the_perfect_film": 1}}, "rough_addition_to_the_shifts_beside_the_defect_if_it_were_alone,_with_no_background_or_free_carriers,_as_a_point_charge_in_the_film's_calculated_static_permittivity_eV": 0.41, "mean_seconds_for_one_hole_on_16_vCPUs,_with_the_last_two_starting_from_r²SCAN's_orbitals": {"the start in PBEsol": 316, "r²SCAN": 448, "LAK": 540, "HSE06": 3216}, "run_times": ["r²SCAN ground state, with core levels and field gradients, in VASP, 2 runs (168 to 169 atoms): 845 to 1,881 s each on 16 vCPUs (AMD EPYC, Intel Xeon).", "single points with a core hole in r²SCAN, then LAK, then HSE06, in VASP, 2 runs (169 atoms): 3,746 to 5,296 s each on 16 vCPUs (AMD EPYC, Intel Xeon).", "LAK ground state, with core levels and field gradients, in VASP (169 atoms): 1,118 s on 16 vCPUs (AMD EPYC).", "HSE06 ground state, with core levels and field gradients, in VASP (169 atoms): 2,378 s on 16 vCPUs (AMD EPYC)."]}